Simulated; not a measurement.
{"formula": "Sc13Ag2", "space_group": "P-1", "property": "orbital make-up of the electronic states", "method": {"name": "r²SCAN, with Löwdin's projections of the states", "program": "our DFT code", "known_error": "In our tests on 61 crystals, our DFT code and VASP agreed within 0.05 eV on a centre and 1 point on a share nine times in ten, but another choice of orbitals often changes a share by 10 to 60% of itself, and typically moves a centre by 0.1 eV, or by 0.3 for an early metal's d and 0.7 for a metal's p."}, "notes": ["Our DFT code projects the states on free atoms' orbitals, made orthogonal by Löwdin's method, and our own script averages over energy, so counts and shares are approximate.", "A shell's centre is the mean energy of the middle 80% of its filled states, over all its element's atoms, and its marks are the means around their 10% and 90% points. Its count includes its share of the bonds, so a formally empty shell has one too.", "Energies are from the Fermi level, and states are counted down to −12 eV, or −17 for Sc 3d. A shell may have gaps between its marks, so its centre is a mean and needn't be a level. Weight in a distant band can pull a mark far out, and the centre too.", "Densities of states are of both spins, and are converged to about 5%, except beside narrow peaks and in dips. Those at the Fermi level are averaged over about 0.1 eV, so beside a steep edge they take in its tail.", "The rest of the states lies in shells that aren't named, such as most elements' outer s, or in no orbital, as between the atoms. Most metals' empty p shells aren't projected on, so their neighbours' counts and shares take in part of that weight.", "The d shell of Sc is wide enough to take in part of the neighbours' states, so its weight in the filled states and at the Fermi level can be too high.", "The remaining notes are on the crystal's structure and ground state.", "r²SCAN can give a metal moments that are too large, or that the real one lacks, and can choose the wrong order."], "caution": "The crystal's structure or ground state is in some doubt; see the notes after the results.", "structure": {"cell": {"a": 6.144, "b": 8.097, "c": 7.939, "alpha": 66.16, "beta": 82.75, "gamma": 79.45}, "sites": [["Sc", "1a", 0, 0, 0], ["Sc", "2i", 0.1126, 0.7388, 0.4788], ["Sc", "2i", 0.1994, 0.1518, 0.2293], ["Sc", "2i", 0.2479, 0.577, 0.9488], ["Sc", "2i", 0.3142, 0.9694, 0.6594], ["Sc", "2i", 0.3787, 0.3888, 0.4083], ["Sc", "2i", 0.4957, 0.7903, 0.1464], ["Ag", "2i", 0.064, 0.3807, 0.7705]], "relaxed_in": "r²SCAN", "starting_structure": "a calculated one from the Alexandria database"}, "values": {"filled_shells": {"Sc 3d": {"electrons_per_atom": 1.9, "centre_eV": -0.88, "lower_mark_eV": -2.5, "upper_mark_eV": -0.2}, "Ag 4d": {"electrons_per_atom": 9.7, "centre_eV": -5.23, "lower_mark_eV": -5.3, "upper_mark_eV": -5.1}}, "states_at_the_fermi_level_per_eV_per_atom": 1.1, "mean_states_per_eV_per_atom_in_ranges_from_the_fermi_level": {"−1.5 to 0 eV": 1.07, "−0.3 to 0 eV": 1.3, "0 to 0.3 eV": 1.08, "0 to 1.5 eV": 1.42}, "shares_at_the_fermi_level_percent": {"Sc 3d": 81, "Ag 4d": 1, "the rest": 18}, "states_at_the_fermi_level_per_eV_per_atom_of_its_element": {"Sc 3d": 1.03, "Ag 4d": 0.069}}, "ground_state": {"method": "r²SCAN", "program": "our DFT code", "energy_above_hull_meV_per_atom": 69, "magnetic_order": "ferromagnetic", "kind_of_order_is_decided_in_this_method": false}, "notes_on_the_results": {"notes": ["Within 1.5 eV of the Fermi level the density of states, per eV and atom and averaged over about 0.1 eV, is highest (1.71) at +1.30 eV. Within 1.5 eV of the Fermi level it is lowest (0.69) at the lower end of that range.", "The remaining notes are on the crystal's structure and ground state.", "The magnetic order is undecided, since the lowest states are too close to rank with confidence."]}, "run_times": {"this_property": ["Our DFT code, r²SCAN single point with density of states (15 atoms, 150 k-points, 891-point k-mesh for the density of states, spin-polarised): 5.6 min on 16 vCPUs (AMD EPYC)."]}}